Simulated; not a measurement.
{"material": "amorphous La₃₇Ti₃₂Zr₃₁ oxide", "family": "amorphous high-κ oxides", "design": {"base": "Zr", "second": "La", "second_percent": 37, "third": "Ti", "third_percent": 32, "fourth": null, "fourth_percent": 0, "nitrogen": 0}, "nominal_atomic_percent": {"La": 13.14, "O": 64.48, "Ti": 11.37, "Zr": 11.01}, "method": "One cell of this glass, which learned potentials quenched from the melt and DFT then relaxed. One cell's values scatter about the glass's. Springs kept the hot anions from pairing. So fast a quench leaves more disorder than a real glass has, and the composition may really crystallise or unmix. VASP then calculated the cells in r²SCAN+rVV10 at one k-point, without spin. A cell counts as relaxed if no force is over 0.15 eV/Å. A learned potential proposes how the ions follow a strain or a field, and directions in which it slides are pinned. That can leave one cell's modulus a fifth too high. The moduli are Voigt's averages, an upper bound. Neighbours are counted within 1.32 times the cation's usual distance to its three nearest anions, and their means are over the cations. The mean bond length averages each kind of bond's median. The formation energy is from the elements' crystals and molecules, whose runs had their own cutoff and k-meshes, with no correction. The electrons' responses are plain r²SCAN's. The spectrum is of independent electrons on a finer mesh, with the empty bands raised by HSE06's shift. Tauc's line is fitted where α is 30,000 to 200,000 per cm, and no gap is given where it ends well below the cells' lowest transitions. The index is at 633 nm, from ε∞ in a finite field, with that spectrum's dispersion.", "check_against_measurements": {"summary": "Against measurements on dense films and bulk glasses of oxides and oxynitrides, this method's mean error, and its root-mean-square error in a change, were: density 1% low and 5% (45 cases); Young's modulus 18% low and 21% (29 cases); index 1% high and 3% (34 cases); dielectric constant κ 3% low and 37% (76 cases); Tauc gap 13% low and 23% (31 cases, and 1 with no value). Over amorphous materials of all sorts, they were 1% high and 2% for 50 bond lengths, and 1% high and 13% for 53 coordination numbers. No formation energy or thermal conductivity was compared.", "properties": {"density": {"bar": "met", "least_change_taken_as_resolved": "12%"}, "Young's modulus": {"bar": "missed, with an error in a change of 21% (23% among films), against a bar of 11% and 64% for predicting no change", "least_change_taken_as_resolved": "26%"}, "refractive index": {"bar": "missed, with an error in a change of 4.1% among films, against a bar of 3.5% and 19% for predicting no change", "least_change_taken_as_resolved": "7%"}, "dielectric constant κ": {"bar": "missed, with an error in a change of 37% (45% among films), against a bar of 15% and 90% for predicting no change", "least_change_taken_as_resolved": "57%"}, "Tauc gap": {"bar": "missed, with an error in a change of 23%, against a bar of 9% and 39% for predicting no change", "least_change_taken_as_resolved": "26%"}, "mean bond length": {"bar": "missed, with an error in a change of 2.7% among films, against a bar of 2% and 22% for predicting no change", "least_change_taken_as_resolved": "4%"}, "mean coordination number": {"bar": "missed, with an error in a change of 13% (15% among films), against a bar of 10% and 69% for predicting no change", "least_change_taken_as_resolved": "17%"}}}, "known_limit": "In the comparison with measurements, five of nine films with much La or Zr had a calculated κ of 1.6 to 1.8 times the measured one, though two of LaLuO₃ had a third too little. So a rise in κ that comes from adding either may not be real.", "atoms_in_the_cell": {"La": 12, "O": 64, "Ti": 12, "Zr": 11}, "density_g_per_cm3": 5.12, "youngs_modulus_gpa": 98.125, "mean_coordination": 6.286, "mean_bond_length_angstrom": 2.214, "formation_energy_ev_per_atom": -3.599, "static_dielectric_constant": 20.545, "refractive_index": 2.127, "tauc_gap_ev": 4.53, "bulk_modulus_gpa": 88.834, "shear_modulus_gpa": 37.284, "electronic_dielectric_constant": 4.352, "hse06_gap_between_levels_at_gamma_ev": 4.508, "failures": [], "structure_from_the_learned_potential": {"cubic_cell_side_angstrom": 11.135, "positions_angstrom": {"La": [[7.851, 9.504, 0.158], [2.705, 2.773, 9.318], [0.775, 7.855, 6.157], [3.029, 2.805, 3.159], [3.507, 5.059, 6.64], [0.458, 5.058, 0.409], [5.726, 0.652, 9.824], [0.321, 9.045, 0.033], [6.083, 0.468, 2.816], [6.128, 6.916, 3.465], [8.743, 5.291, 5.953], [2.747, 6.99, 2.949]], "O": [[7.867, 4.323, 7.914], [10.713, 6.305, 4.47], [6.502, 1.334, 5.216], [4.991, 2.979, 10.482], [4.898, 9.604, 5.175], [4.175, 7.174, 10.465], [8.536, 10.867, 8.355], [4.616, 10.93, 1.139], [2.277, 6.916, 7.708], [9.526, 1.902, 7.944], [10.57, 9.663, 2.222], [9.53, 4.937, 10.207], [11.103, 9.914, 8.895], [3.92, 0.723, 6.467], [8.355, 7.144, 4.061], [10.252, 2.657, 1.584], [7.787, 2.728, 9.966], [4.642, 8.081, 2.05], [10.382, 4.239, 7.459], [8.781, 0.921, 2.927], [2.478, 5.093, 9.88], [9.547, 1.934, 5.536], [2.485, 9.026, 9.985], [4.396, 6.884, 5.218], [1.055, 1.228, 2.337], [0.755, 6.984, 10.225], [7.136, 0.605, 0.633], [6.892, 7.692, 5.967], [0.859, 2.95, 4.792], [0.658, 7.099, 1.893], [6.444, 5.111, 10.588], [5.432, 5.855, 8.237], [9.604, 0.02, 10.914], [2.217, 9.789, 6.844], [1.217, 0.33, 10.689], [9.532, 7.527, 6.735], [7.026, 5.671, 1.777], [4.583, 3.288, 7.788], [1.381, 4.637, 2.649], [10.433, 2.313, 10.213], [1.929, 5.743, 5.017], [8.351, 10.317, 5.391], [7.399, 7.475, 9.994], [6.542, 1.752, 7.721], [5.691, 9.395, 10.357], [4.253, 5.054, 2.225], [4.999, 2.403, 2.184], [1.831, 3.515, 7.311], [2.056, 8.974, 4.395], [9.521, 5.53, 1.83], [7.526, 3.187, 1.697], [9.236, 7.772, 0.771], [7.827, 9.556, 2.686], [4.288, 3.219, 5.143], [2.17, 9.331, 1.583], [3.561, 0.558, 9.252], [9.763, 3.984, 3.958], [4.979, 8.486, 8.009], [7.21, 4.745, 4.227], [2.969, 0.321, 3.955], [10.163, 8.786, 4.474], [0.814, 1.093, 8.088], [10.957, 0.099, 4.278], [1.799, 2.972, 0.418]], "Ti": [[9.283, 3.576, 8.901], [5.608, 7.379, 9.369], [8.296, 4.443, 2.815], [2.427, 6.862, 9.511], [5.2, 8.149, 6.265], [10.124, 0.363, 9.091], [5.135, 2.045, 6.272], [8.615, 8.428, 5.521], [3.308, 10.453, 5.458], [9.276, 10.368, 3.524], [0.594, 1.686, 0.532], [0.571, 4.798, 4.211]], "Zr": [[10.467, 1.972, 3.589], [8.107, 0.919, 6.597], [1.346, 10.402, 3.099], [5.565, 4.045, 1.122], [2.012, 10.565, 8.712], [0.175, 2.537, 6.795], [10.024, 7.479, 2.759], [8.195, 6.057, 0.086], [6.136, 3.954, 8.94], [4.012, 9.214, 0.486], [8.678, 1.896, 0.455]]}}, "structure_relaxed_by_dft": {"cubic_cell_side_angstrom": 11.145, "positions_angstrom": {"La": [[7.849, 9.515, 0.164], [2.72, 2.775, 9.356], [0.78, 7.844, 6.152], [3.014, 2.794, 3.143], [3.499, 5.065, 6.659], [0.467, 5.059, 0.429], [5.717, 0.661, 9.856], [0.319, 9.056, 0.028], [6.111, 0.474, 2.822], [6.142, 6.945, 3.477], [8.747, 5.32, 5.962], [2.754, 6.974, 2.959]], "O": [[7.876, 4.338, 7.917], [10.712, 6.305, 4.48], [6.494, 1.333, 5.228], [4.997, 2.981, 10.489], [4.9, 9.602, 5.172], [4.173, 7.188, 10.473], [8.559, 10.885, 8.333], [4.645, 10.93, 1.137], [2.273, 6.911, 7.728], [9.55, 1.918, 7.953], [10.565, 9.667, 2.218], [9.557, 4.93, 10.224], [11.12, 9.917, 8.895], [3.926, 0.698, 6.478], [8.373, 7.168, 4.075], [10.276, 2.667, 1.575], [7.807, 2.732, 9.972], [4.654, 8.092, 2.044], [10.382, 4.244, 7.443], [8.793, 0.921, 2.906], [2.493, 5.101, 9.912], [9.553, 1.936, 5.532], [2.489, 9.028, 9.982], [4.413, 6.875, 5.217], [1.045, 1.224, 2.342], [0.761, 6.982, 10.256], [7.155, 0.609, 0.632], [6.909, 7.716, 5.979], [0.864, 2.949, 4.795], [0.659, 7.104, 1.905], [6.479, 5.09, 10.61], [5.439, 5.867, 8.261], [9.61, 0.014, 10.904], [2.22, 9.778, 6.84], [1.226, 0.337, 10.694], [9.564, 7.546, 6.735], [7.027, 5.682, 1.788], [4.578, 3.293, 7.794], [1.393, 4.654, 2.674], [10.457, 2.313, 10.218], [1.922, 5.767, 5.036], [8.372, 10.338, 5.384], [7.396, 7.468, 10.003], [6.54, 1.773, 7.731], [5.691, 9.39, 10.357], [4.25, 5.065, 2.233], [5.013, 2.413, 2.188], [1.814, 3.529, 7.35], [2.047, 8.971, 4.388], [9.52, 5.541, 1.834], [7.545, 3.202, 1.689], [9.256, 7.778, 0.756], [7.818, 9.561, 2.68], [4.254, 3.206, 5.155], [2.167, 9.342, 1.58], [3.565, 0.553, 9.258], [9.772, 3.988, 3.951], [4.965, 8.499, 8.007], [7.218, 4.765, 4.244], [2.947, 0.323, 3.963], [10.177, 8.8, 4.465], [0.816, 1.073, 8.089], [10.95, 0.098, 4.278], [1.805, 2.982, 0.44]], "Ti": [[9.292, 3.585, 8.899], [5.61, 7.406, 9.379], [8.294, 4.451, 2.826], [2.425, 6.867, 9.53], [5.206, 8.153, 6.269], [10.144, 0.356, 9.089], [5.117, 2.044, 6.284], [8.634, 8.447, 5.526], [3.304, 10.453, 5.458], [9.28, 10.376, 3.52], [0.6, 1.688, 0.539], [0.572, 4.8, 4.234]], "Zr": [[10.465, 1.976, 3.593], [8.113, 0.934, 6.6], [1.335, 10.4, 3.105], [5.567, 4.059, 1.131], [2.019, 10.569, 8.71], [0.186, 2.536, 6.807], [10.034, 7.487, 2.75], [8.214, 6.052, 0.082], [6.145, 3.959, 8.942], [4.001, 9.218, 0.489], [8.695, 1.902, 0.448]]}}, "run_times": ["melt and quench on the learned potential PET-MAD-S 1.6 (with VASP's single points, to correct its pressure), 5 runs (96 to 101 atoms): 6,958 to 16,241 s each on 4 vCPUs (AMD EPYC, Intel Xeon).", "r²SCAN+rVV10 relaxation in VASP, 6 runs (96 to 104 atoms): 501 to 1,506 s each on 16 vCPUs (AMD EPYC, Intel Xeon).", "r²SCAN response to a field in VASP, 4 runs (96 to 101 atoms): 1,598 to 4,299 s each on 16 vCPUs (AMD EPYC, Intel Xeon).", "r²SCAN+rVV10 force constants in VASP, 4 runs (96 to 101 atoms): 856 to 1,451 s each on 16 vCPUs (AMD EPYC, Intel Xeon).", "r²SCAN+rVV10 elastic constants in VASP, 6 runs (96 to 104 atoms): 1,301 to 3,668 s each on 16 vCPUs (AMD EPYC, Intel Xeon).", "HSE06 levels in VASP, 4 runs (96 to 101 atoms): 364 to 692 s each on 16 vCPUs (AMD EPYC).", "r²SCAN optical spectrum in VASP, 4 runs (96 to 101 atoms): 803 to 1,311 s each on 16 vCPUs (AMD EPYC, Intel Xeon).", "melt and quench on the learned potential PET-MAD-S 1.6 (104 atoms): 4,754 s on 4 vCPUs (Intel Xeon)."]}